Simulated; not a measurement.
{"formula": "Bi2MnFeO6", "space_group": "P1", "property": "altermagnetism and spin splitting", "method": {"name": "r²SCAN+U (U = 1.7 eV on Mn and 2.5 eV on Fe)", "program": "dft", "known_error": "Its classing of a given order agreed with a second analysis for all 137 antiferromagnets in our tests, so it is as sure as the calculated order and structure."}, "notes": ["These values belong to the calculated collinear order, which may well not be the real one, and another order would have others.", "The values leave out spin–orbit coupling.", "The remaining notes are on the crystal's structure and ground state.", "In our tests on oxides, the gap in r²SCAN with a U missed measured ones by 0.5 eV on average, and was about as often too wide as too narrow.", "r²SCAN+U can choose the wrong magnetic order, or give one to a crystal that really has none.", "With a U, an order of the d orbitals can distort a crystal far more than it really does."], "caution": "The crystal's structure or ground state is in some doubt; see the notes after the results.", "structure": {"cell": {"a": 5.423, "b": 5.52, "c": 5.657, "alpha": 118.34, "beta": 117.73, "gamma": 90.63}, "sites": [["Bi", "1a", 0, 0, 0], ["Bi", "1a", 0.4735, 0.4887, 0.9839], ["Mn", "1a", 0.7601, 0.3389, 0.5587], ["Fe", "1a", 0.266, 0.8263, 0.5532], ["O", "1a", 0.0568, 0.1544, 0.561], ["O", "1a", 0.0979, 0.6517, 0.1023], ["O", "1a", 0.4394, 0.1134, 0.0545], ["O", "1a", 0.5261, 0.5977, 0.6461], ["O", "1a", 0.6001, 0.1294, 0.6733], ["O", "1a", 0.9528, 0.641, 0.557]], "relaxed_in": "r²SCAN+U (U = 1.7 eV on Mn and 2.5 eV on Fe)", "starting_structure": "a calculated one from the Alexandria database"}, "values": {"is_altermagnet": false, "largest_spin_moment_within_a_sphere_μB": 3.89}, "ground_state": {"method": "r²SCAN+U", "program": "dft", "energy_above_hull_meV_per_atom": 29, "magnetic_order": "antiferromagnetic", "kind_of_order_is_decided_in_this_method": false}, "notes_on_the_results": {"notes": ["In the calculated order, spins are parallel out to 3.82 Å, and opposed in all of the Fe–Mn pairs at 3.85 Å and in none at 3.96 Å. The real crystal's pattern can be another.", "It isn't an altermagnet, since a translation takes one spin's atoms to the other's, which makes the two spins' bands the same at every k-point. None of the orders that were searched is one.", "The remaining notes are on the crystal's structure and ground state.", "The crystal's relaxation began in space group R3 with 10 atoms in the primitive cell, and didn't keep that symmetry.", "The magnetic order is in doubt, since the runs that ranked the orders may have filled the orbitals differently."]}}